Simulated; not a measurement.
{"formula": "Y2Fe7", "space_group": "R-3m", "property": "magnetocrystalline anisotropy and orbital moments", "method": {"name": "r²SCAN with spin–orbit coupling, in the projected form, by second variation, summed by tetrahedra, without the spins' canting", "program": "dft", "known_error": "On 20 ferromagnetic metals in our tests, given their measured structures and orders, it had the measured easy direction for 16 and the anisotropy constant within a factor of two for 10, but another order can reverse its sign. r²SCAN has no unique form for spins that can tilt. On 60 random magnets with small cells, in the DFT code but with smearing, older PAW data and coarser k-meshes, the spin–orbit part in its multicollinear form, which we trust less, differed from the projected form's by a median of 21%, and had the other sign for 6."}, "notes": ["The anisotropy is for 0 K, and includes the dipolar energy. We haven't tested the orbital moments against measurements.", "An element's sites are numbered as they come in the structure.", "The remaining notes are on the crystal's structure and ground state.", "r²SCAN puts the magnetic metals Cr, Fe and Co too low in energy beside many of their compounds, so one that has been made can seem unstable, most of all where that element is among its competing phases.", "r²SCAN can give a metal moments that are too large, or that the real one lacks, and can choose the wrong order."], "values": {"anisotropy_constant_MJ_per_m3": -0.53, "anisotropy_energy_meV_per_magnetic_atom": -0.066, "easy_plane_at_right_angles_to": "c", "direction_is_clear_of_the_k_point_error": true, "field_that_turns_it_out_of_the_plane_T": 0.99, "spin_magnetisation_T": 1.33, "orbital_moments_μB": {"spins along c": {"Y1": -0.007, "Y2": -0.011, "Fe1": 0.044, "Fe2": 0.04, "Fe3": 0.042, "Fe4": 0.046, "Fe5": 0.047}, "spins along a": {"Y1": -0.006, "Y2": -0.008, "Fe1": 0.047, "Fe2": 0.044, "Fe3": 0.044, "Fe4": 0.045, "Fe5": 0.045}}}, "structure": {"cell": {"a": 5.177, "c": 36.036}, "sites": [["Y", "6c", 0, 0, 0.3503], ["Y", "6c", 0, 0, 0.448], ["Fe", "3a", 0, 0, 0], ["Fe", "6c", 0, 0, 0.1125], ["Fe", "6c", 0, 0, 0.2214], ["Fe", "9d", 0.5, 0, 0.5], ["Fe", "18h", 0.1655, 0.8345, 0.9418]], "relaxed_in": "r²SCAN", "starting_structure": "a calculated one from the Alexandria database"}, "ground_state": {"method": "r²SCAN", "program": "dft", "energy_above_hull_meV_per_atom": 26, "magnetic_order": "ferrimagnetic"}, "notes_on_the_results": {"notes": ["Spin–orbit coupling is added to the collinear state by second variation. In r²SCAN the spin moments within atomic spheres are Y1 −0.51, Y2 −0.39, Fe1 2.57, Fe2 2.72, Fe3 2.69, Fe4 2.78, Fe5 2.70 μB. The magnetic atoms are taken to be those of Fe1, Fe2, Fe3, Fe4 and Fe5.", "The spins lie in the plane at right angles to c. Along c they cost 0.066 meV per magnetic atom more, so K = −0.53 MJ/m³, to within about 0.03 from the k-points and how they are summed.", "In meV per magnetic atom, the energy along a less that along c is made of −0.084 from spin–orbit coupling in second variation with smearing, −0.007 from removing the smearing and +0.025 from the dipolar fields between the atoms (without a sample's shape). Half the change in each element's spin–orbit energy is Y −0.015, Fe −0.068. That splits what two elements cause together equally between them, and would add up to the first part if second order were exact.", "Orbital moments are means over a site's atoms, projected on orthogonalised (Löwdin) atomic orbitals, in second variation, and positive where parallel to the atom's spin.", "As a magnet it has no easy axis, and so no magnetic hardness.", "The dipolar part is summed over the spin density of the run without spin–orbit coupling. It leaves out each atom's field on itself, taking an atom to be all the points that lie nearest to it. With touching spheres as the atoms, it would be +0.026 meV per magnetic atom, in place of +0.025.", "In its projected form, r²SCAN sees the spin density only along the direction that is being tested, so a tilt of the spins away from that direction has no exchange field. Symmetry lets the spins cant when they lie along some of these directions. The projected form leaves out the energy of that canting, which can exceed the whole anisotropy, and reverse its sign.", "The finest k-mesh has 1,176 points. The directions' energies are summed on it by tetrahedra, which have no smearing but converge more slowly with the k-mesh. The density, the spin and orbital moments and the elements' shares have a Gaussian smearing of 0.1 eV. The PAW data and the cutoff, of 561 eV, are the defaults of the DFT code."]}, "run_times": {"this_property": ["r²SCAN single point (18 atoms, 147 k-points, spin-polarised): 47 s on 4 vCPUs (Intel Xeon).", "NumPy and SciPy, dipolar sum over the spin density: 16 s on 4 vCPUs (Intel Xeon).", "r²SCAN single point with force-theorem magnetic anisotropy, continued from the converged state (18 atoms, 147 k-points, 1,176-point k-mesh for the non-self-consistent bands, spin-polarised): 8.5 min on 4 vCPUs (Intel Xeon).", "Together these used 38 vCPU-minutes."]}}